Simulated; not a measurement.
{"series": "HfBr4* → HfBr3* + Br*, on the clean faces of conductors", "what_changes": "the face", "about": "These values are gathered from the members' own records, and the series may have further members that aren't given here. A pair of members is compared in the methods that have both. The methods disagree on it if two put it in opposite orders, each by more than any stated margin, and it's otherwise too close to tell if one is within that margin. Signs are counted likewise. A percentage is null where the mean size is within the margin. Agreement between methods doesn't show that they're right.", "quantities": [{"quantity": "the reaction's energy, in eV", "methods_and_checks": ["Plane-wave PAW DFT. rev-vdW-DF2 made the structures and vibrations, from starts that learned potentials proposed, and r²SCAN+rVV10, optB88-vdW and RPBE are single points on those structures. optB88-vdW is close kin to rev-vdW-DF2, so their agreement shows little, and RPBE has no dispersion, so it binds large fragments too weakly. A star marks what is adsorbed. Each fragment is alone in its cell on a clean face, where a film that grows is crowded and rough. Energies are electronic, with no zero-point energy unless they say so. Against 9 binding energies of H, O and small molecules on Ru, Rh and Ir, derived from measurements, the mean absolute error was 0.33 eV (29% of the mean size) in rev-vdW-DF2, 0.49 (43%) in r²SCAN+rVV10, 0.33 (29%) in optB88-vdW and 0.29 (25%) in RPBE. In rev-vdW-DF2, all of them were too strong. RPBE's error is mostly that of NH₃ and two alkanes, which it binds too weakly or not at all. In rev-vdW-DF2, 7 differences between them of over 0.2 eV (0.61 on average) were 25% off, and 100% had the right sign. So rev-vdW-DF2 missed our pass mark (0.2 eV and 25%, with differences under 50% off and 85% right in sign). Trends between faces are barely tested. No measured case had a halogen, a precursor or a large ligand, or was on Mo or a compound. In all 26 whole reactions that were checked against tabulated enthalpies (of metal halides, carbonyls and RuO₄), all four methods put the way from the gaseous precursor to the film too far uphill, by a mean 1.6 to 1.9 eV a molecule (47% to 57% of the mean size). Their spread doesn't show this error, and how it's shared among the steps is unknown."], "members": [{"member": "HfN(100)", "rev-vdW-DF2": 0.69, "r²SCAN+rVV10": 0.51, "optB88-vdW": 0.62, "RPBE": 0.38}, {"member": "HfSi(210)", "rev-vdW-DF2": -0.04, "r²SCAN+rVV10": -0.04, "optB88-vdW": -0.05, "RPBE": -0.16}], "agreement": {"margin": 0.05, "all methods but RPBE": {"on_each_member's_sign": {"agree": 1, "disagree": 0, "too_close_to_tell": 1}, "on_each_pair's_order": {"agree": 1, "disagree": 0}}, "all methods": {"on_each_member's_sign": {"agree": 1, "disagree": 0, "too_close_to_tell": 1}, "on_each_pair's_order": {"agree": 1, "disagree": 0}}, "r²SCAN+rVV10 against rev-vdW-DF2": {"on_each_member's_sign": {"agree": 1, "disagree": 0, "too_close_to_tell": 1}, "on_each_pair's_order": {"agree": 1, "disagree": 0}, "mean_difference": -0.09, "mean_absolute_difference_as_percent_of_the_mean_size": 24.7, "mean_absolute_difference_in_changes_between_members_as_percent_of_their_mean_size": 24.7}, "optB88-vdW against rev-vdW-DF2": {"on_each_member's_sign": {"agree": 1, "disagree": 0, "too_close_to_tell": 1}, "on_each_pair's_order": {"agree": 1, "disagree": 0}, "mean_difference": -0.04, "mean_absolute_difference_as_percent_of_the_mean_size": 11.0, "mean_absolute_difference_in_changes_between_members_as_percent_of_their_mean_size": 8.2}, "RPBE against rev-vdW-DF2": {"on_each_member's_sign": {"agree": 1, "disagree": 0, "too_close_to_tell": 1}, "on_each_pair's_order": {"agree": 1, "disagree": 0}, "mean_difference": -0.215, "mean_absolute_difference_as_percent_of_the_mean_size": 58.9, "mean_absolute_difference_in_changes_between_members_as_percent_of_their_mean_size": 26.0}}}, {"quantity": "the barrier, as the rise from the reactants to the highest of them, the top and the products, in eV", "methods_and_checks": ["Plane-wave PAW DFT. rev-vdW-DF2 made the structures and vibrations, from starts that learned potentials proposed, and r²SCAN+rVV10, optB88-vdW and RPBE are single points on those structures. optB88-vdW is close kin to rev-vdW-DF2, so their agreement shows little, and RPBE has no dispersion, so it binds large fragments too weakly. A star marks what is adsorbed. Each fragment is alone in its cell on a clean face, where a film that grows is crowded and rough. Energies are electronic, with no zero-point energy unless they say so. Against 15 barriers of small molecules on Ru, Rh, Ir and NiAl, derived from measurements (three are those of functionals that match molecular beams, one of them RPBE), the mean absolute error was 0.41 eV (46% of the mean size) in rev-vdW-DF2, 0.50 (55%) in r²SCAN+rVV10, 0.35 (39%) in optB88-vdW and 0.16 (18%) in RPBE. On average rev-vdW-DF2 put the 7 from the gas 0.56 eV (77%) too low, the 5 splittings on the surface 0.29 eV (31%) too low and the 3 recombinations 0.28 eV (22%) too high. In rev-vdW-DF2, 29 differences between them of over 0.2 eV (0.87 on average) were 58% off, and 86% had the right sign. So rev-vdW-DF2 missed our pass mark (0.2 eV and 25%, with differences under 50% off and 85% right in sign). RPBE met it. Trends between faces are barely tested. No measured case had a halogen, a precursor or a large ligand, or was on Mo or a silicide. In all 26 whole reactions that were checked against tabulated enthalpies (of metal halides, carbonyls and RuO₄), all four methods put the way from the gaseous precursor to the film too far uphill, by a mean 1.6 to 1.9 eV a molecule (47% to 57% of the mean size). Their spread doesn't show this error, and how it's shared among the steps is unknown."], "members": [{"member": "HfN(100)", "rev-vdW-DF2": 0.99, "r²SCAN+rVV10": 0.91, "optB88-vdW": 0.94, "RPBE": 0.91}, {"member": "HfSi(210)", "rev-vdW-DF2": 0.38, "r²SCAN+rVV10": 0.45, "optB88-vdW": 0.41, "RPBE": 0.53}], "agreement": {"margin": 0.05, "all methods but RPBE": {"on_each_member's_sign": {"agree": 2, "disagree": 0}, "on_each_pair's_order": {"agree": 1, "disagree": 0}}, "all methods": {"on_each_member's_sign": {"agree": 2, "disagree": 0}, "on_each_pair's_order": {"agree": 1, "disagree": 0}}, "r²SCAN+rVV10 against rev-vdW-DF2": {"on_each_member's_sign": {"agree": 2, "disagree": 0}, "on_each_pair's_order": {"agree": 1, "disagree": 0}, "mean_difference": -0.005, "mean_absolute_difference_as_percent_of_the_mean_size": 10.9, "mean_absolute_difference_in_changes_between_members_as_percent_of_their_mean_size": 24.6}, "optB88-vdW against rev-vdW-DF2": {"on_each_member's_sign": {"agree": 2, "disagree": 0}, "on_each_pair's_order": {"agree": 1, "disagree": 0}, "mean_difference": -0.01, "mean_absolute_difference_as_percent_of_the_mean_size": 5.8, "mean_absolute_difference_in_changes_between_members_as_percent_of_their_mean_size": 13.1}, "RPBE against rev-vdW-DF2": {"on_each_member's_sign": {"agree": 2, "disagree": 0}, "on_each_pair's_order": {"agree": 1, "disagree": 0}, "mean_difference": 0.035, "mean_absolute_difference_as_percent_of_the_mean_size": 16.8, "mean_absolute_difference_in_changes_between_members_as_percent_of_their_mean_size": 37.7}}}]}